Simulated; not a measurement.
{"formula": "GaVF4", "space_group": "C2/c", "property": "relaxed structure and formation energy", "method": {"name": "r²SCAN+U (U = 1 eV on V)", "program": "dft", "known_error": "On oxides and halides with a U in our tests, it missed measured formation enthalpies by 0.03 eV per atom and volumes by 1% on average. Its competing phases and elements may have used any of our builds. Put on one zero, their energies agreed within 0.13 meV per atom in nine of ten, but about one magnetic run in fifty ended in another state."}, "notes": ["A learned potential took the relaxation's first steps, and DFT finished it. No distortion of lower symmetry was looked for, except any that an order of spins or orbitals brings, so the crystal may be unstable against one.", "The hull is built from a list of measured and predicted phases of these elements, in the same method. Most of those were relaxed by a learned potential and then loosely by DFT, which in a few left the potential's cell as it was.", "The energies of the metals with a U, and of O₂, F₂ and Cl₂, each have a shift that is fitted to measured formation enthalpies.", "In our tests on fluorides of Cr and Co, the method favoured the metal's higher valence by about 0.2 eV per metal atom, which bears on the energy above the hull.", "A label such as F1 counts that element's sites, in the structure's order.", "The formation energy is relative to α-Ga, V's fitted energy and F₂'s fitted energy.", "Our list of phases has no other structure of this formula, so none was compared.", "In our tests on five chlorides and bromides, the gap in r²SCAN with a U was up to 1.5 eV too narrow. We have tested no fluoride, whose gap may be several eV too narrow.", "r²SCAN+U can choose the wrong magnetic order, or give one to a crystal that really has none."], "caution": "Some of these results are doubtful; see the notes after them.", "values": {"formation_energy_eV_per_atom": -2.685, "energy_above_hull_meV_per_atom": 111, "band_gap_eV": 1.56, "gap_is_direct": false, "least_direct_gap_eV": 1.6, "density_g_per_cm3": 3.94, "volume_Å3_per_atom": 13.82, "magnetic_order": "ferromagnetic", "kind_of_order_is_decided_in_this_method": false, "net_moment_μB_per_formula_unit": 2.0, "dimensions_of_bonding": 3, "is_polar": false, "nearest_neighbours_Å": {"V–F": 1.92, "Ga–F": 2.22}, "neighbours": {"Ga": "4 F (2 at 2.22 and 2 at 2.57 Å, the nearest two 81° apart) [GaF₄, all to one side, with angles of 75, 81 and 148°]", "V": "6 F (2 at 1.92, 2 at 1.93 and 2 at 2.01 Å) [VF₆ octahedron]", "F1": "1 V at 1.92 Å and 2 Ga at 2.22 and 2.57 Å", "F2": "2 V at 1.93 and 2.01 Å (140° apart)"}, "shortest_distances_of_other_pairs_Å": {"Ga–Ga": 3.66, "V–V": 3.7, "Ga–V": 3.81}, "lowest_mixture_of_other_formulas": [{"formula": "VF2", "space_group": "P4_2/mnm", "share_of_atoms": 0.5, "formation_energy_eV_per_atom": -2.998, "structure_is_from": "the Materials Project"}, {"formula": "GaF3", "space_group": "R-3c", "share_of_atoms": 0.444, "formation_energy_eV_per_atom": -2.918, "structure_is_from": "the Materials Project"}, {"formula": "Ga", "share_of_atoms": 0.056}], "energy_above_that_mixture_meV_per_atom": 111}, "structure": {"cell": {"a": 12.701, "b": 4.925, "c": 5.533, "beta": 106.62}, "sites": [["Ga", "4e", 0, 0.2427, 0.25], ["V", "4c", 0.25, 0.25, 0], ["F", "8f", 0.1053, 0.0995, 0.938], ["F", "8f", 0.206, 0.4458, 0.6677]], "relaxed_in": "r²SCAN+U (U = 1 eV on V)", "before_relaxation": {"source": "a calculated one from the Alexandria database", "space_group": "C2/c", "cell": {"a": 12.933, "b": 5.073, "c": 5.66, "beta": 105.31}, "sites": [["Ga", "4e", 0, 0.2374, 0.25], ["V", "4c", 0.25, 0.25, 0], ["F", "8f", 0.1057, 0.1039, 0.9421], ["F", "8f", 0.2055, 0.4553, 0.6791]]}}, "notes_on_the_results": {"notes": ["Through its 4 F, Ga shares edges with 2 Ga, and corners with 4 V. Through its 6 F, V shares corners with 4 Ga and 4 V (V–F–V 140°).", "The relaxed crystal is itself among the listed phases, one from Alexandria.", "The magnetic order is undecided, since the lowest states are too close to rank with confidence.", "The gap depends on the order: in r²SCAN+U and on the same k-points, another state, with opposed spins and no net moment, has a gap that is 0.07 eV wider.", "Occupations of the d shells' natural orbitals, out of 1 for each spin, with U = 1 eV on V: V, majority 0.99, 0.98, 0.23, 0.17, 0.14 and minority 0.19, 0.15, 0.09, 0.07, 0.06.", "The electrons with a U may settle in several states, and this is the lowest that a search found in this cell.", "The band gap is indirect, from Γ to a point near k = (0, 0.4, 0). Both edges of the gap belong to the majority spin. The least direct gap within one spin lies at Γ. Here k is in the reciprocal axes of the conventional cell."]}, "run_times": {"relaxation_and_ground_state": ["The learned potential PET-OMat, first guess at the structure, which DFT may not use (12 atoms): 8 s on 4 vCPUs (AMD EPYC).", "r²SCAN+U single point, 15 runs: from 7 s (12 atoms, 60 k-points, light settings) to 33 s (24 atoms, 30 k-points, spin-polarised, light settings) on 4 vCPUs (AMD EPYC), summing to 4.7 min.", "r²SCAN+U single point, 7 runs (spin-polarised): from 11 s (24 atoms, 32 k-points, light settings) to 39 s (24 atoms, 120 k-points) on 16 vCPUs (AMD EPYC), summing to 2.5 min.", "r²SCAN+U search for the lowest filling of the orbitals, 2 runs (12 atoms, 15 k-points, spin-polarised, light settings): 12 s to 2.2 min each on 4 vCPUs (AMD EPYC).", "r²SCAN+U relaxation (12 atoms, 60 k-points, spin-polarised, 12 steps): 30 s on 16 vCPUs (AMD EPYC).", "r²SCAN+U single point with band energies, 2 runs (12 atoms, 240 k-points, spin-polarised): 13 s (bands at 15 k-points) and 19 s (bands at 134 k-points) on 16 vCPUs (AMD EPYC).", "Together these used 85 vCPU-minutes."]}}